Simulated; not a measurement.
{"formula": "Cu2CrSe4", "space_group": "P-42m", "property": "refractive index and optical absorption", "method": {"name": "r²SCAN+rVV10 by independent particles, moved to HSE06's gap, without excitons, local fields, phonons or spin–orbit coupling", "program": "dft"}, "notes": ["The onsets share the error of HSE06's gap. In our tests on eight compounds of Cr, Fe, Co or Ni without moments, HSE06's gap was always wider than the measured one, by 0.5 to 2.3 eV, about as much as it lay above plain r²SCAN's.", "The remaining notes are on the crystal's structure and ground state.", "r²SCAN+rVV10 puts Cu's and Ag's filled d levels too high, so such a compound's gap is typically 0.6 to 1.1 eV too narrow, and can close."], "caution": "Some of these results are doubtful; see the notes after them.", "values": {"refractive_index_at_long_wavelengths": 3.19, "electronic_permittivity": 10.2, "refractive_index_at_589_nm": 3.65, "refractive_index_at_589_nm_by_polarisation": {"across c": 4.15, "along c": 2.42}, "birefringence_at_long_wavelengths": 0.213, "birefringence_at_589_nm": 1.735, "abbe_number": null, "onset_of_direct_absorption_at_1_per_μm_eV": 1.44, "onset_above_band_gap_eV": 0.61, "onset_of_direct_absorption_at_10_per_μm_eV": 1.69, "direct_absorption_at_589_nm_per_μm": 35, "efficiency_of_an_ideal_solar_cell_0.5_μm_thick_by_direct_absorption_percent": 15.2}, "structure": {"cell": {"a": 5.37, "c": 5.41}, "sites": [["Cu", "2e", 0.5, 0, 0], ["Cr", "1a", 0, 0, 0], ["Se", "4n", 0.2342, 0.2342, 0.258]], "relaxed_in": "r²SCAN+rVV10", "starting_structure": "a calculated one, made by putting other elements into a structure from the Materials Project or the Crystallography Open Database and relaxing it with the learned potential PET-OMat"}, "ground_state": {"method": "r²SCAN+rVV10", "program": "dft", "energy_above_hull_meV_per_atom": 152, "magnetic_order": "none"}, "notes_on_the_results": {"notes": ["The shift to HSE06's gap, of 0.62 eV, is probably set by d or f levels. It would then be false for the other transitions, and this spectrum far from the real one.", "Every transition is moved up by 0.62 eV, which makes the least direct gap 0.92 eV, as in HSE06. The band gap in HSE06 is 0.82 eV, and without phonons nothing is absorbed between the two.", "The transition across r²SCAN+rVV10's least direct gap, at M, is forbidden or nearly so: its Kane energy 2|p|²/m is under 0.01 eV. No transition at that point up to 3.0 eV higher has a mean Kane energy of 1 eV.", "Direct absorption that is under 1 per μm, but can still matter in a thick piece, begins at the least direct gap of 0.92 eV.", "Some polarisation reaches 1 per μm at 1.42 eV, and at 1.55 eV all of them do, a spread of 0.13 eV. By axis, it is first reached at 1.42 eV across c and 1.55 eV along c.", "Up to 8 eV, the mean ε₂, smoothed by 0.1 eV, has peaks of 12 at 2.1 eV, 11 at 3.6 eV and 5.5 at 7.2 eV.", "Light of 589 nm lies above the direct gap, so the index there is the real part of a complex one, which we haven't tested and which can change fast with the wavelength. The mean index doesn't rise from 656 nm to 486, where it is 4.10 and 2.96, so it has no Abbe number.", "Sunlight (AM1.5G) offers 53.0 mA/cm² above the band gap of 0.82 eV, of which a film 500 nm thick on a mirror, with no reflection at its front, absorbs 31.3 by direct transitions. With only the radiative loss of a perfect absorber with that gap, a film's efficiency would be 15.2%. That is as uncertain as the absorption near the edge.", "The shift exceeds the gap that it corrects, so the strength of the absorption near the edge is uncertain. Local fields would lower the index and the absorption most for light polarised perpendicular to its layers. In our tests on four layered semiconductors, that index less the one within the layers was 0.2 to 0.6 too high, so a large birefringence may be half the real one, and a small one many times too small or of the wrong sign.", "The remaining notes are on the crystal's structure and ground state.", "Another structure of this formula, one built by analogy with a form of Cu₂WSe₄, in space group I-42m, lies 8 meV per atom below the crystal."], "on_the_method": {"known_error": "In our test on pyrite, in which so large a shift was set by d levels, this method put the edge of absorption over 1 eV too high."}}, "run_times": {"this_property": ["HSE06 single point with band energies, 2 runs (7 atoms, 5×5×5 k-mesh, bands at 5 k-points): 36 to 49 s each on 16 vCPUs (AMD EPYC).", "HSE06 single point (7 atoms, 5×5×5 k-mesh): 38 s on 16 vCPUs (AMD EPYC).", "r²SCAN+rVV10 single point with independent-particle optics, 2 runs (7 atoms, 200 k-points): 23 s (1 k-point for the optics, 15 empty bands) and 5.2 min (35 empty bands, k·p interpolation between the k-points) on 4 vCPUs (AMD EPYC).", "Together these used 55 vCPU-minutes."]}}